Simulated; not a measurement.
{"formula": "C15H15NO4", "space_group": "P-1", "property": "electric field gradients and quadrupole couplings", "method": {"name": "r²SCAN+rVV10", "program": "dft", "known_error": "In our tests on 74 crystals, 83 quadrupole couplings of various elements lay typically 10% from the measured ones, and within 25% four times in five, though small ones can be far off."}, "notes": ["The gradients are for atoms at rest. Vzz is the tensor's principal value of largest size. A coupling is the size of eQVzz/h, for the isotope's tabulated quadrupole moment Q (Stone, IAEA, INDC(NDS)-0833, 2021). A site's number counts its element's sites in the structure's order.", "Our tests had no ²H, and no ¹⁴N in a molecule. Where water or a CH₃, NH₃ or NH₄ group turns, a measured coupling is an average, and can be far smaller."], "caution": "Some of these results are doubtful; see the notes after them.", "values": {"sites": {"C1": {"Vzz_1e21_V_per_m2": 2.64, "asymmetry": 0.31}, "C2": {"Vzz_1e21_V_per_m2": 2.65, "asymmetry": 0.17}, "C3": {"Vzz_1e21_V_per_m2": 3.24, "asymmetry": 0.1}, "C4": {"Vzz_1e21_V_per_m2": 3.89, "asymmetry": 0.13}, "C5": {"Vzz_1e21_V_per_m2": 1.7, "asymmetry": 0.71}, "C6": {"Vzz_1e21_V_per_m2": 2.02, "asymmetry": 0.11}, "C7": {"Vzz_1e21_V_per_m2": -1.76, "asymmetry": 0.95}, "C8": {"Vzz_1e21_V_per_m2": 4.84, "asymmetry": 0.08}, "C9": {"Vzz_1e21_V_per_m2": 3.04, "asymmetry": 0.51}, "C10": {"Vzz_1e21_V_per_m2": -3.44, "asymmetry": 0.9}, "C11": {"Vzz_1e21_V_per_m2": -3.53, "asymmetry": 0.05}, "C12": {"Vzz_1e21_V_per_m2": 3.86, "asymmetry": 0.24}, "C13": {"Vzz_1e21_V_per_m2": 2.8, "asymmetry": 0.75}, "C14": {"Vzz_1e21_V_per_m2": 3.43, "asymmetry": 0.16}, "C15": {"Vzz_1e21_V_per_m2": 3.98, "asymmetry": 0.24}, "H1": {"Vzz_1e21_V_per_m2": 2.91, "asymmetry": 0.06, "isotope": "2H", "quadrupole_coupling_size_MHz": 0.201, "highest_NQR_line_MHz": 0.153}, "H2": {"Vzz_1e21_V_per_m2": 2.73, "asymmetry": 0.07, "isotope": "2H", "quadrupole_coupling_size_MHz": 0.189, "highest_NQR_line_MHz": 0.145}, "H3": {"Vzz_1e21_V_per_m2": 2.77, "asymmetry": 0.06, "isotope": "2H", "quadrupole_coupling_size_MHz": 0.192, "highest_NQR_line_MHz": 0.147}, "H4": {"Vzz_1e21_V_per_m2": 2.91, "asymmetry": 0.06, "isotope": "2H", "quadrupole_coupling_size_MHz": 0.201, "highest_NQR_line_MHz": 0.154}, "H5": {"Vzz_1e21_V_per_m2": 2.87, "asymmetry": 0.05, "isotope": "2H", "quadrupole_coupling_size_MHz": 0.198, "highest_NQR_line_MHz": 0.151}, "H6": {"Vzz_1e21_V_per_m2": 2.81, "asymmetry": 0.08, "isotope": "2H", "quadrupole_coupling_size_MHz": 0.194, "highest_NQR_line_MHz": 0.15}, "H7": {"Vzz_1e21_V_per_m2": 2.65, "asymmetry": 0.08, "isotope": "2H", "quadrupole_coupling_size_MHz": 0.183, "highest_NQR_line_MHz": 0.141}, "H8": {"Vzz_1e21_V_per_m2": 2.76, "asymmetry": 0.05, "isotope": "2H", "quadrupole_coupling_size_MHz": 0.191, "highest_NQR_line_MHz": 0.146}, "H9": {"Vzz_1e21_V_per_m2": 2.64, "asymmetry": 0.06, "isotope": "2H", "quadrupole_coupling_size_MHz": 0.182, "highest_NQR_line_MHz": 0.14}, "H10": {"Vzz_1e21_V_per_m2": 2.91, "asymmetry": 0.02, "isotope": "2H", "quadrupole_coupling_size_MHz": 0.201, "highest_NQR_line_MHz": 0.152}, "H11": {"Vzz_1e21_V_per_m2": 3.37, "asymmetry": 0.12, "isotope": "2H", "quadrupole_coupling_size_MHz": 0.233, "highest_NQR_line_MHz": 0.181}, "H12": {"Vzz_1e21_V_per_m2": 2.84, "asymmetry": 0.01, "isotope": "2H", "quadrupole_coupling_size_MHz": 0.196, "highest_NQR_line_MHz": 0.148}, "H13": {"Vzz_1e21_V_per_m2": 2.57, "asymmetry": 0.08, "isotope": "2H", "quadrupole_coupling_size_MHz": 0.178, "highest_NQR_line_MHz": 0.137}, "H14": {"Vzz_1e21_V_per_m2": 2.59, "asymmetry": 0.08, "isotope": "2H", "quadrupole_coupling_size_MHz": 0.179, "highest_NQR_line_MHz": 0.138}, "H15": {"Vzz_1e21_V_per_m2": 2.56, "asymmetry": 0.1, "isotope": "2H", "quadrupole_coupling_size_MHz": 0.177, "highest_NQR_line_MHz": 0.137}, "O1": {"Vzz_1e21_V_per_m2": 14.9, "asymmetry": 0.34, "isotope": "17O", "quadrupole_coupling_size_MHz": 9.21, "highest_NQR_line_MHz": 2.7}, "O2": {"Vzz_1e21_V_per_m2": -19.1, "asymmetry": 0.86, "isotope": "17O", "quadrupole_coupling_size_MHz": 11.8, "highest_NQR_line_MHz": 3.19}, "O3": {"Vzz_1e21_V_per_m2": -14.5, "asymmetry": 0.04, "isotope": "17O", "quadrupole_coupling_size_MHz": 9.0, "highest_NQR_line_MHz": 2.7}, "O4": {"Vzz_1e21_V_per_m2": 14.7, "asymmetry": 0.65, "isotope": "17O", "quadrupole_coupling_size_MHz": 9.09, "highest_NQR_line_MHz": 2.55}, "N": {"Vzz_1e21_V_per_m2": -8.49, "asymmetry": 0.19, "Vzz_axis": "at 56° to its shortest bond (to C)", "isotope": "14N", "quadrupole_coupling_size_MHz": 4.2, "highest_NQR_line_MHz": 3.35}}}, "structure": {"cell": {"a": 4.265, "b": 11.771, "c": 12.747, "alpha": 84.47, "beta": 82.96, "gamma": 86.13}, "sites": [["C", "2i", -0.0297, 0.2753, 0.3645], ["C", "2i", 0.0326, 0.8904, 0.7318], ["C", "2i", 0.009, 0.0602, 0.824], ["C", "2i", 0.1218, 0.7745, 0.7188], ["C", "2i", 0.1118, 0.9475, 0.8174], ["C", "2i", 0.1707, 0.8807, 0.251], ["C", "2i", 0.1525, 0.0508, 0.3448], ["C", "2i", 0.1638, 0.6141, 0.0543], ["C", "2i", 0.1507, 0.2097, 0.4359], ["C", "2i", 0.1916, 0.4225, 0.7909], ["C", "2i", 0.2538, 0.9343, 0.3342], ["C", "2i", 0.3065, 0.8864, 0.8972], ["C", "2i", 0.3379, 0.3747, 0.6923], ["C", "2i", 0.3508, 0.7101, -0.0013], ["C", "2i", 0.4487, 0.5689, 0.3742], ["H", "2i", 0.0946, 0.6355, 0.6249], ["H", "2i", -0.0093, 0.5919, 0.0047], ["H", "2i", 0.0676, 0.1054, 0.8888], ["H", "2i", 0.2486, 0.7922, 0.2437], ["H", "2i", 0.2582, 0.7244, 0.7748], ["H", "2i", 0.225, 0.2475, 0.5026], ["H", "2i", 0.3172, 0.5387, 0.0731], ["H", "2i", 0.2712, 0.2905, 0.6787], ["H", "2i", 0.3629, 0.9456, 0.9528], ["H", "2i", 0.336, 0.6056, 0.4451], ["H", "2i", 0.4885, 0.922, 0.4566], ["H", "2i", 0.381, 0.4856, 0.3579], ["H", "2i", 0.4885, 0.747, 0.0533], ["H", "2i", 0.5317, 0.8516, 0.8585], ["H", "2i", 0.5201, 0.6761, 0.9354], ["O", "2i", -0.0025, 0.3484, 0.8476], ["O", "2i", 0.1394, 0.7938, 0.9544], ["O", "2i", 0.2392, 0.5149, 0.8192], ["O", "2i", 0.4307, 0.8752, 0.4028], ["N", "2i", 0.2409, 0.1013, 0.4271]], "relaxed_in": "r²SCAN+rVV10", "starting_structure": "a measured one from the Crystallography Open Database"}, "ground_state": {"method": "r²SCAN+rVV10", "program": "dft", "energy_above_hull_meV_per_atom": 225, "magnetic_order": "none"}, "notes_on_the_results": {"notes": ["By Löwdin's projections, N's p orbital along the axis of Vzz holds 1.58 electrons, and the two across it 1.17 each on average. These counts move charge from anions to cations, so they compare only between sites with like neighbours, and to about 0.03 electron. In our tests such counts followed large changes of a gradient, but not always those of about 10%.", "Where the asymmetry is near 1, Vzz's sign and axis say little.", "The remaining notes are on the crystal's structure and ground state.", "Its volume ends 9% smaller than in the measured structure from which it began. The calculation leaves out thermal and zero-point expansion.", "In our tests on crystals of molecules, so narrow a gap in r²SCAN+rVV10 was typically 25 to 40% narrower than HSE06's, which may itself be too narrow."]}, "run_times": {"this_property": ["r²SCAN+rVV10 single point with electric field gradients (70 atoms, 72 k-points): 31 s on 16 vCPUs (AMD EPYC).", "r²SCAN+rVV10 single point (70 atoms, 72 k-points): 43 s on 16 vCPUs (AMD EPYC).", "Together these used 20 vCPU-minutes."]}}